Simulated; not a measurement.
{"formula": "Ca2MgRuO6", "space_group": "C2/m", "property": "magnetocrystalline anisotropy and orbital moments", "method": {"name": "r²SCAN with spin–orbit coupling, by second variation with a local stand-in for r²SCAN's exchange–correlation kernel in the spins' response", "program": "dft", "known_error": "On 20 ferromagnetic metals in our tests, given their measured structures and orders, it had the measured easy direction for 15 and the anisotropy constant within a factor of two for 10, but another order can reverse its sign."}, "notes": ["These values belong to the calculated collinear order, which may well not be the real one, and another order would have others.", "The finest k-mesh has 2,744 points, with 73 empty bands and a smearing of 0.1 eV.", "An element's sites are numbered as they come in the structure.", "The remaining notes are on the crystal's structure and ground state.", "Without a U, r²SCAN can turn an insulating oxide or halide with moments into a metal.", "r²SCAN can give a metal moments that are too large, or that the real one lacks, and can choose the wrong order."], "caution": "The crystal's structure or ground state is in some doubt; see the notes after the results.", "structure": {"cell": {"a": 9.355, "b": 5.443, "c": 5.477, "beta": 125.27}, "sites": [["Ca", "4i", 0.2494, 0, 0.7339], ["Mg", "2a", 0, 0, 0], ["Ru", "2d", 0, 0.5, 0.5], ["O", "4i", 0.2604, 0, 0.1675], ["O", "8j", 0.0511, 0.2552, 0.3108]], "relaxed_in": "r²SCAN", "starting_structure": "a calculated one from the Alexandria database"}, "values": {"anisotropy_constant_MJ_per_m3": null}, "ground_state": {"method": "r²SCAN", "program": "dft", "energy_above_hull_meV_per_atom": 19, "magnetic_order": "ferromagnetic"}, "notes_on_the_results": {"notes": ["None of the figures below is given as a value, since it is an oxide or a halide that comes out as a metal, which is often false and then spoils the anisotropy.", "Spin–orbit coupling is added to the collinear state by second variation. In r²SCAN the spin moments within atomic spheres are Ru 1.09, O1 0.07, O2 0.07 μB. The net spin moment gives μ₀M = 0.20 T.", "The easiest direction comes out as [0.39 0 1]. Spins along [4 0 −1] cost 1.24 meV per magnetic atom more, and along b, the hardest, 1.35. The barrier between the first two is K = 1.74 MJ/m³, to within about 0.20 from the k-points and their smearing.", "Orbital moments within atomic spheres, in second variation, with the spins along [0.39 0 1] and then along [4 0 −1], and positive where parallel to the atom's spin: Ru −0.076 and −0.057; O1 −0.010 and −0.002 μB.", "The remaining notes are on the crystal's structure and ground state.", "The crystal lies 19 meV per atom above another structure of this formula, one from Alexandria in space group P2_1/c.", "The ground state leaves out spin–orbit coupling, which is strong on Ru, and can change or remove the moments, and with them the order and any gap."]}, "run_times": {"this_property": ["r²SCAN single point with force-theorem magnetic anisotropy, 2 runs (10 atoms, 7×7×7 k-mesh, spin-polarised): 35 s and 95 s (14×14×14 k-mesh for the non-self-consistent bands) on 16 vCPUs (AMD EPYC).", "pymatgen, Ewald sums of magnetic dipoles: 1 s on 4 vCPUs (AMD EPYC).", "Together these used 35 vCPU-minutes."]}}